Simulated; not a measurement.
{"formula": "Ru3Rh", "space_group": "Pmm2", "property": "orbital make-up of the electronic states", "method": {"name": "r²SCAN, with Löwdin's projections of the states", "program": "our DFT code", "known_error": "In our tests on 61 crystals, our DFT code and VASP agreed within 0.05 eV on a centre and 1 point on a share nine times in ten, but another choice of orbitals often changes a share by 10 to 60% of itself, and typically moves a centre by 0.1 eV, or by 0.3 for an early metal's d and 0.7 for a metal's p."}, "notes": ["Our DFT code projects the states on free atoms' orbitals, made orthogonal by Löwdin's method, and our own script averages over energy, so counts and shares are approximate.", "A shell's centre is the mean energy of the middle 80% of its filled states, over all its element's atoms, and its marks are the means around their 10% and 90% points. Its count includes its share of the bonds, so a formally empty shell has one too.", "Energies are from the Fermi level, and states are counted down to −12 eV. A shell may have gaps between its marks, so its centre is a mean and needn't be a level. Weight in a distant band can pull a mark far out, and the centre too.", "Densities of states are of both spins, and are converged to about 5%, except beside narrow peaks and in dips. Those at the Fermi level are averaged over about 0.1 eV, so beside a steep edge they take in its tail.", "The rest of the states lies in shells that aren't named, such as most elements' outer s, or in no orbital, as between the atoms. Most metals' empty p shells aren't projected on, so their neighbours' counts and shares take in part of that weight."], "structure": {"cell": {"a": 2.702, "b": 4.273, "c": 4.688}, "sites": [["Ru", "1a", 0, 0, 0], ["Ru", "1b", 0, 0.5, 0.3306], ["Ru", "1c", 0.5, 0, 0.4986], ["Rh", "1d", 0.5, 0.5, 0.8317]], "relaxed_in": "r²SCAN", "starting_structure": "a calculated one from the Alexandria database"}, "values": {"filled_shells": {"Ru 4d": {"electrons_per_atom": 7.1, "centre_eV": -3.3, "lower_mark_eV": -5.8, "upper_mark_eV": -0.9}, "Rh 4d": {"electrons_per_atom": 8.1, "centre_eV": -3.62, "lower_mark_eV": -5.9, "upper_mark_eV": -1.2}}, "states_at_the_fermi_level_per_eV_per_atom": 0.86, "mean_states_per_eV_per_atom_in_ranges_from_the_fermi_level": {"−1.5 to 0 eV": 0.89, "−0.3 to 0 eV": 0.85, "0 to 0.3 eV": 0.89, "0 to 1.5 eV": 1.33}, "shares_at_the_fermi_level_percent": {"Ru 4d": 75, "Rh 4d": 19, "the rest": 5}, "states_at_the_fermi_level_per_eV_per_atom_of_its_element": {"Ru 4d": 0.86, "Rh 4d": 0.67}}, "ground_state": {"method": "r²SCAN", "program": "our DFT code", "energy_above_hull_meV_per_atom": 16, "magnetic_order": "none"}, "notes_on_the_results": {"notes": ["Within 1.5 eV of the Fermi level the density of states, per eV and atom and averaged over about 0.1 eV, is highest (1.67) at +1.05 eV. Within 1.5 eV of the Fermi level it is lowest (0.76) at −0.50 eV."]}, "run_times": {"this_property": ["Our DFT code, r²SCAN single point with density of states (4 atoms, 832 k-points, 5,040-point k-mesh for the density of states): 1.7 min on 4 vCPUs (Intel Xeon)."]}}